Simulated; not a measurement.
{"formula": "Nb4Mo3Ru", "space_group": "Pmmm", "property": "surface energy and work function", "of": {"face": "(0 0 1)", "terminations": ["NbRu, with NbMo at 2.25 Å beneath it as cut", "NbMo, with NbMo at 2.30 Å and NbMo at 4.59 Å beneath it as cut"]}, "method": {"name": "r²SCAN on a slab", "program": "dft", "known_error": "In our r²SCAN tests, work functions were 0.2 eV too low on average and up to 0.7 (37 faces of 16 crystals), and five elements' mean surface energies within 21% of measurement; compounds' are untested."}, "notes": ["The surface stress is rough: in our test on one face of a metal, it went from 0.8 to 1.9 N/m with the mesh and the thickness.", "The cut breaks 13.8 Mo–Ru (3.18 Å), 13.8 Nb–Mo (2.75 Å), 13.8 Nb–Nb (3.20 Å) and 13.8 Nb–Ru (2.77 Å) bonds per nm², for the two new faces together.", "The slab's two sides differ, so its energy and stress are their means, and any pair of numbers is in the order of the terminations.", "The slab is bare and stoichiometric. A learned potential (PET-OMat) chose its cut and starting positions, from which r²SCAN relaxed it, with its middle held. A reconstruction may have been missed, and no other thickness was tried."], "values": {"mean_surface_energy_J_per_m2": 2.65, "work_function_eV": [4.31, 4.5], "mean_tensile_surface_stress_averaged_over_directions_N_per_m": 2.9, "outer_atoms_move_out_from_slab_middle_A": [{"Nb": -0.07, "Ru": -0.16}, {"Nb": -0.05, "Mo": -0.08}]}, "structure": {"cell": {"a": 3.199, "b": 4.533, "c": 9.083}, "sites": [["Nb", "1a", 0, 0, 0], ["Nb", "1c", 0, 0, 0.5], ["Nb", "2r", 0, 0.5, 0.2515], ["Mo", "1f", 0.5, 0.5, 0], ["Mo", "2s", 0.5, 0, 0.2542], ["Ru", "1h", 0.5, 0.5, 0.5]], "relaxed_in": "r²SCAN", "starting_structure": "a calculated one from the Alexandria database", "slab": {"atoms": 16, "thickness_A": 18.2, "surface_cell": {"a": 3.2, "b": 4.53, "gamma": 90.0}}}, "ground_state": {"method": "r²SCAN", "program": "dft", "energy_above_hull_meV_per_atom": 3, "magnetic_order": "none"}, "run_times": {"this_property": ["The learned potential PET-OMat, first guess at the structure, which DFT may not use (8 atoms): 9 s on 4 vCPUs (AMD EPYC).", "The learned potential PET-OMat, screening and relaxations of candidate slabs, 3 runs (at most 112 atoms): from 21 s (1 face) to 2.0 min (12 faces) on 16 vCPUs, summing to 2.9 min.", "r²SCAN relaxation in a fixed cell, 5 runs (cell with vacuum): from 30 s (16 atoms, 96 k-points, 4 steps) to 4.9 min (48 atoms, 24 k-points, 5 steps) on 16 vCPUs (Intel Xeon), summing to 11 min.", "r²SCAN single point, 10 runs: from 15 s (8 atoms, 1,530 k-points) to 2.7 min (48 atoms, 54 k-points, cell with vacuum) on 16 vCPUs, summing to 10 min.", "Together these used 6.5 vCPU-hours.", "These runs were for 5 cuts of its faces together."]}}